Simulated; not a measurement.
{"formula": "C5H6Cl3GeN", "space_group": "P2_1/c", "property": "relaxed structure and formation energy", "method": {"name": "r²SCAN+rVV10", "program": "dft", "known_error": "On molecular and organic crystals with hydrogen in our tests, none with a Hubbard U, it put 14 formation energies 0.1 eV per atom below their measured enthalpies, and made volumes 5% too small, on average. Its competing phases and elements may have used any of our builds. Put on one zero, their energies agreed within 0.13 meV per atom in nine of ten, but about one magnetic run in fifty ended in another state."}, "notes": ["The hull is built from a list of measured and predicted phases of these elements, in the same method. Most of those were relaxed by a learned potential and then loosely by DFT, which in a few left the potential's cell as it was.", "The formation energy leaves out zero-point energy, which matters with so much hydrogen, and in our tests those of compounds rich in N–H bonds lay 0.06 to 0.19 eV per atom below their measured enthalpies.", "The cohesive energy is relative to free atoms, and not to free molecules.", "An organic compound can lie far above the hull and still keep, since its bonds change only over high barriers.", "The groups are judged by their atoms' distances, and leave out bonds to metals.", "A label such as H1 counts that element's sites, in the structure's order.", "The formation energy is relative to N₂ molecules, H₂ molecules, diamond Ge, graphite and Cl₂ molecules.", "Our list of phases has no other structure of this formula, so none was compared.", "In a crystal of molecules, the gap in r²SCAN+rVV10 was typically 35 to 45% narrower than by G₀W₀ in our tests."], "structure": {"cell": {"a": 8.669, "b": 9.316, "c": 11.177, "beta": 102.02}, "sites": [["N", "4e", 0.2375, 0.1383, 0.0534], ["H", "4e", 0.0756, 0.051, 0.6028], ["H", "4e", 0.0827, 0.1907, 0.1639], ["H", "4e", 0.2353, 0.0335, 0.0798], ["H", "4e", 0.2362, 0.527, 0.9509], ["H", "4e", 0.3892, 0.089, 0.9393], ["H", "4e", 0.3962, 0.1558, 0.3682], ["Ge", "4e", 0.2671, 0.7239, 0.2249], ["C", "4e", 0.146, 0.1262, 0.5635], ["C", "4e", 0.1489, 0.2325, 0.0998], ["C", "4e", 0.2352, 0.0842, 0.4794], ["C", "4e", 0.3242, 0.1743, 0.9718], ["C", "4e", 0.325, 0.1853, 0.4331], ["Cl", "4e", 0.0618, 0.6093, 0.6926], ["Cl", "4e", 0.267, 0.6908, 0.4324], ["Cl", "4e", 0.4617, 0.6017, 0.7543]], "relaxed_in": "r²SCAN+rVV10", "before_relaxation": {"source": "a measured one from the Crystallography Open Database", "space_group": "P2_1/c", "cell": {"a": 8.819, "b": 9.367, "c": 11.313, "beta": 101.49}, "sites": [["N", "4e", 0.2334, 0.1377, 0.0492], ["H", "4e", 0.0892, 0.0611, 0.5989], ["H", "4e", 0.0886, 0.1974, 0.1525], ["H", "4e", 0.223, 0.054, 0.067], ["H", "4e", 0.239, 0.5112, 0.9604], ["H", "4e", 0.3767, 0.1041, 0.9357], ["H", "4e", 0.3844, 0.1579, 0.3793], ["Ge", "4e", 0.2705, 0.7252, 0.2262], ["C", "4e", 0.1489, 0.1286, 0.5651], ["C", "4e", 0.149, 0.2292, 0.0968], ["C", "4e", 0.2372, 0.0862, 0.4834], ["C", "4e", 0.3194, 0.1742, 0.9688], ["C", "4e", 0.323, 0.1863, 0.4354], ["Cl", "4e", 0.067, 0.613, 0.6939], ["Cl", "4e", 0.2698, 0.6943, 0.43], ["Cl", "4e", 0.4571, 0.5996, 0.7523]]}}, "values": {"formation_energy_eV_per_atom": -0.344, "energy_above_hull_meV_per_atom": 141, "cohesive_energy_eV_per_atom": 4.43, "band_gap_eV": 2.64, "gap_is_direct": false, "least_direct_gap_eV": 2.67, "density_g_per_cm3": 1.95, "volume_Å3_per_atom": 13.8, "magnetic_order": "none", "covalent_groups_of_non_metals_per_formula_unit": {"C5H6N": 1}, "dimensions_of_bonding": 0, "is_polar": false, "nearest_neighbours_Å": {"N–H": 1.02, "H–C": 1.08, "Ge–Cl": 2.32}, "neighbours": {"N": "1 H at 1.02 Å and 2 C at 1.34 Å (C–N–C 123°)", "H1, H2, H4, H5 and H6": "1 C at 1.08 Å", "H3": "1 N at 1.02 Å, facing 1 Cl at 2.53 Å (N–H···Cl 134°)", "Ge": "3 Cl (1 at 2.32, 1 at 2.33 and 1 at 2.34 Å) [GeCl₃ trigonal pyramid]", "C1, C3 and C5": "1 H at 1.08 Å and 2 C at 1.38 to 1.39 Å (C–C–C 119 to 120°)", "C2 and C4": "1 H at 1.08 Å, 1 N at 1.34 Å and 1 C at 1.38 Å (N–C–C 119°)", "Cl1, Cl2 and Cl3": "1 Ge at 2.32 to 2.34 Å"}, "lowest_mixture_of_other_formulas": [{"formula": "NH4Cl", "space_group": "P-43m", "share_of_atoms": 0.375, "formation_energy_eV_per_atom": -0.706, "structure_is_from": "the Materials Project"}, {"formula": "C", "share_of_atoms": 0.281}, {"formula": "CH4", "space_group": "I-43m", "share_of_atoms": 0.156, "formation_energy_eV_per_atom": -0.258, "structure_is_from": "the Materials Project"}, {"formula": "GeCl4", "space_group": "P2_1/c", "share_of_atoms": 0.156, "formation_energy_eV_per_atom": -1.155, "structure_is_from": "the Materials Project"}, {"formula": "Ge", "share_of_atoms": 0.031}], "energy_above_that_mixture_meV_per_atom": 141}, "measured": ["Measured at 143 K: a = 8.819 Å, b = 9.367 Å, c = 11.313 Å and β = 101.49° (Nogai et al., Dalton Transactions, 2003; COD 7013232). The relaxed volume is 3.6% smaller. In the measured cell, the relaxed fractional coordinates put every atom but H within 0.06 Å of its measured place, and every H within 0.26 Å. A measured place of H is often rough, above all where it was found with X-rays, which hardly see H and put it too near the atom that it is bonded to.", "Measured: volume 14.31 Å³/atom (143 K, diffraction)."], "notes_on_the_results": {"notes": ["DFT reaches this structure both by itself and after a learned potential has taken the relaxation's first steps. No distortion of lower symmetry was looked for, except any that an order of spins or orbitals brings, so the crystal may be unstable against one.", "The strongest bonds, judged by their lengths, form separate C₅H₆N and GeCl₃ groups, and the shortest contact between those is H–Cl at 2.53 Å. Between atoms other than H it is N–Cl at 3.32 Å.", "The relaxed crystal is itself among the listed phases, and the Materials Project or the COD lists a sample in its space group.", "No moments survive from a start with parallel spins.", "The band gap is indirect, from Γ to the zone-boundary point k = (0.5, 0, 0). The least direct gap lies at the zone-boundary point k = (0.5, 0, 0). Here k is in the reciprocal axes of the conventional cell."]}, "run_times": {"relaxation_and_ground_state": ["The learned potential PET-MAD, first guess at the structure, which DFT may not use (64 atoms): 20 s on 4 vCPUs (Intel Xeon).", "r²SCAN+rVV10 single point, 2 runs (64 atoms, 12 k-points, spin-polarised): 20 to 34 s each on 16 vCPUs (Intel Xeon).", "r²SCAN+rVV10 relaxation, 3 runs (64 atoms): from 25 s (12 k-points, 8 steps) to 86 s (12 k-points, 11 steps) on 16 vCPUs, summing to 2.6 min.", "r²SCAN+rVV10 single point with band energies, 3 runs (64 atoms, 12 k-points): from 33 s (bands at 10 k-points) to 58 s (bands at 50 k-points) on 16 vCPUs (Intel Xeon), summing to 2.1 min.", "Together these used 91 vCPU-minutes."]}}